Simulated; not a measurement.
{"formula": "Zr8Co2IrCu", "space_group": "C222", "property": "Bader charges", "method": {"name": "r²SCAN, with Bader's analysis of the density", "program": "our DFT code", "known_error": "In our tests on over 100 crystals, our DFT code's and VASP's mean charges of an element differed by 0.01 e in the median, and by about 0.3 e at most, in perchlorates, where our DFT code's match a calculation with all the electrons."}, "notes": ["Sites are numbered by element in the order of the structure's list, and are given only where an element's atoms differ by 0.05 e or more.", "A Bader charge is not an oxidation state: in a salt it's usually smaller, and in an alloy it also counts how the atoms share the space.", "Our own script averages the atoms' charges, and gives any maximum of the density on a bond between two like atoms of a non-metal or metalloid to those atoms.", "Electrons between the atoms, as in an electride, count as an atom's unless the density has a maximum there.", "The values leave out spin–orbit coupling.", "These calculations were built for searches that have targets. A number that is said to meet or count for no target, or not to be judged, is one that we don't rely on.", "The remaining notes are on the crystal's structure and ground state.", "r²SCAN puts the magnetic metals Cr, Fe and Co too low in energy beside many of their compounds, so one that has been made can seem unstable, most of all where that element is among its competing phases.", "r²SCAN can give a metal moments that are too large, or that the real one lacks, and can choose the wrong order."], "values": {"mean_charges_e": {"Zr": 0.88, "Co": -1.53, "Ir": -2.41, "Cu": -1.54}, "charges_of_unlike_sites_e": {"Zr1": 0.72, "Zr2": 0.99, "Zr3": 0.9, "Co1": -1.46, "Co2": -1.61}, "mean_basin_volumes_Å3": {"Zr": 18.3, "Co": 19.4, "Ir": 25.4, "Cu": 19.3}}, "structure": {"cell": {"a": 5.512, "b": 9.23, "c": 9.031}, "sites": [["Zr", "4k", 0.25, 0.25, 0.5778], ["Zr", "4k", 0.25, 0.25, 0.9181], ["Zr", "8l", 0.2471, 0.0839, 0.2477], ["Co", "2a", 0, 0, 0], ["Co", "2c", 0.5, 0, 0.5], ["Ir", "2b", 0, 0.5, 0], ["Cu", "2d", 0, 0, 0.5]], "relaxed_in": "r²SCAN", "starting_structure": "a calculated one, made by putting other elements into a structure from the Materials Project or the Crystallography Open Database and relaxing it with the learned potential PET-OMat"}, "ground_state": {"method": "r²SCAN", "program": "our DFT code", "energy_above_hull_meV_per_atom": 48, "magnetic_order": "ferrimagnetic"}, "repeats": [{"of": "Bader's analysis", "report": ["The program critic2 divided VASP's r²SCAN density of our DFT code's structure among the atoms by Bader's method.", "Against our DFT code on the same structure, VASP finds moments that differ by up to 2.40 μB.", "This run departs from the one that found the crystal's state: a moment differs by 2.41 μB. So one of the two isn't converged, or they are in different states. Both runs are VASP's, so its figures, which follow, aren't judged. Bader charges, in e, as each element's mean: Zr +0.86, Co −1.51, Ir −2.37 and Cu −1.51. Where an element's atoms differ, their charges by site are: Zr1 +0.71, Zr2 +0.98, Zr3 +0.88, Co1 −1.43 and Co2 −1.58."]}], "run_times": {"this_property": ["Our DFT code, r²SCAN single point with Bader charges (12 atoms, 384 k-points, spin-polarised): 2.2 min on 16 vCPUs (AMD EPYC)."]}}